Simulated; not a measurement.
{"property": "capture of carriers at a defect's level", "host": "α-Al₂O₃", "formula": "Al2O3", "space_group": "R-3c", "defect": "La on a site of Al next to Y on a site of Al", "symbol": "La_Al–Y_Al", "level": "(+2/+1)", "series": ["Capture at the levels of La_Al–Y_Al in α-Al₂O₃", "Capture at the (+2/+1) level of La_Al in α-Al₂O₃, alone and with a neighbouring defect", "Capture at the (+2/+1) level of Y_Al in α-Al₂O₃, alone and with a neighbouring defect"], "method": "Every value is calculated by DFT, and not measured, in our plane-wave PAW DFT code. Each is under its method's name: the screened hybrid HSE06; DD-r²SCAN, which is r²SCAN with a share of 1/ε∞ = 0.322 of unscreened exact exchange; the middle-range hybrid HISS; or plain r²SCAN, whose gap is too narrow. The cell has 190 sites, on r²SCAN's lattice, with one mean-value k-point and smooth cutoffs centred on 510 eV (HSE06 and HISS) and 540 eV (DD-r²SCAN and r²SCAN). Each charge's start came from a search of many sites, shapes and spins in r²SCAN and HSE06, on an earlier build. HSE06 relaxed those starts. To find two states that a downhill path joins, one charge's structure is then given the other charge and relaxed. Each method relaxed both states at those spins, and followed each along the line through the minima, with closed shells kept unpolarised. Lower electronic states were searched for at both minima's structures, and not at the other points. The points take a looser SCF tolerance than the default, which moved a test's energy by under 0.2 meV. Where the carrier leaves its orbital on the defect, the difference of the two curves is extended as a straight line. Levels have Kumagai and Oba's correction (Phys. Rev. B 89, 195205), and count from that method's own band edges. The ions beyond the cell are added, as a second vibration that a point charge displaces, to the relaxation energies, Huang–Rhys factors, light, barriers and cross-sections. Cross-sections follow Alkauskas, Yan and Van de Walle (Phys. Rev. B 90, 075202), on each method's anharmonic curves. All take HSE06's electron–phonon coupling with the bands within 26 meV of the edge, uncorrected for the cell's charge, and a point charge's Sommerfeld factor at HSE06's harmonic mean mass. That analysis is by our own code. There is no spin–orbit coupling, dispersion term, vibrational entropy or narrowing of the gap by vibrations.", "lab_check": {"result": "This kind missed most of the marks that were set before it was compared with measurements. Only its levels passed. The figures are HSE06's, mostly for Si, Ge and GaN, and no gate oxide or silicon nitride was checked.", "levels": "Passed in HSE06 and DD-r²SCAN, and missed in the other two. 55 of 57 were found, and missed by 0.13 eV on average (10% of the gap), and by up to 0.67. DD-r²SCAN's missed by 0.13, HISS's by 0.18 and r²SCAN's by 0.28. Differences within a host missed by 0.14 eV, which is 90% of their mean size, though those over 0.2 eV had the right sign in 93% of pairs. The only three in oxides (Ga₂O₃ and ZnO) were all about 0.4 eV too shallow (34 to 71% of their depth). HSE06's gaps of GaN and AlN are 8% too narrow, and the other hybrids' 5 to 16% too wide. Oxides' gaps may be further off.", "relaxation_energies": "Missed. 20 were too large by 0.17 eV on average (53% of the measured mean), as an offset and not a factor, and the other hybrids' were larger still. In GaN about 0.07 eV of that comes from how the measured ones are defined. Changes within a host were good to 28%, and those over 0.1 eV had the right sign in 96% of pairs. Ten phonon energies were 37% too low, largely as they leave out the ions beyond the cell.", "light": "Missed. All 16 energies were too low, by 0.45 eV on average (17%; DD-r²SCAN's missed by 12% and HISS's by 11%) and by up to 1.3 in ZnO, though changes over 0.2 eV within a host all had the right sign. Ten widths in GaN were within 11% on average, but their order was unreliable.", "cross_sections": "Missed badly. 30 of 44 got a value. The 16 that release under three times their relaxation energy were off by a median factor of 10, and by up to 10⁵. The other 14 were off by a median factor of about 6,000, and by up to 10¹⁰ or more, nearly all too low, as were all 7 at attractive centres.", "barriers": "Missed. The cross-sections' own had a value for only 11, which missed by 0.02 eV on average, or as much as their size. Of the 16 classical barriers on the curves, 8 were under 0.1 eV, and the rest were 0.12 to 2.3 eV. So a high barrier or a small cross-section here doesn't show that the real capture is slow."}, "known_error": "A random sample, of 69 levels of 25 defects, was repeated in HSE06 in a cell about twice as large, at one k-point. In gaps over 2 eV the levels moved by 0.3% of the gap on average, the relaxation energies by 1.5% of their mean and the barriers by 5% of theirs. In narrower gaps those were 1.3%, 7% and 27%, the last mostly in a few cases. Cross-sections typically moved under twofold, but at worst by over 10⁵ (in Ge). By the later, fuller set of those repeats, about one in nine distances between the minima, and one in seven Huang–Rhys factors, moved by 10% or more. Searching 26 crossings in all coordinates changed their barriers by about 20% of their mean, and lowered 5 by over 0.1 eV. In a small cell, VASP's HSE06 repeated 172 sums of the two relaxation energies to 0.3% of their mean in the wider gaps, and to 0.5% in the narrower. In one more it ended in another electronic state, and was 55% higher. A barrier that rests on an extended curve is rough. Searching 61 defects again, with three times the random moves, found a lower state at 7 of their 183 stable charges (4%).", "definitions": "Q is the mass-weighted distance along the straight line from the higher charge's minimum (x = 0) to the lower's (x = 1). A charge's relaxation energy is its energy at the other's structure above its own minimum. Its phonon energy is from the cell's curvature along Q about that minimum, and its Huang–Rhys factor counts the phonons in its relaxation. A barrier on the curves is the least classical energy at which the two states meet, with the carrier at its band's edge. Tunnelling or a crossing off the line can make a real activation energy far lower, and a repulsive centre's field adds to it. Marcus's is (released − λ)²/4λ, for the mean relaxation energy λ, where the two are within twofold. A capture is inverted if it releases more than the final charge's relaxation energy. Light's energies are vertical ones, between the level and that band's edge. They're given where they lie in the gap and both charges keep the carrier on the defect, and don't show that it glows. A width is at half height, for a Gaussian. It takes one vibration along the line for all those in the cell, and so is narrower than they would give wherever soft and stiff ones both take part. A cross-section is for direct capture by many phonons alone, into one final structure, and is the coefficient over √(3kT/m), with the density-of-states mass. It leaves out capture through excited or hydrogen-like states, other vibrations, Auger capture and light, so a real one can be far larger. The carrier is taken to be in its band, though many oxides trap holes by themselves. A host's atom between the sites, with an empty site beside it, has sometimes just swung aside by about 1 Å, with its bonds whole. A small v is a vacancy.", "notes_with_values_in_HSE06_unless_they_name_another_method": ["Some of these results are doubtful; see the notes after them."], "band_gap_eV": {"HSE06": 8.11, "DD-r²SCAN": 10.15, "HISS": 9.45, "r²SCAN": 7.15}, "level_above_valence_band_eV": {"HSE06": 0.47, "DD-r²SCAN": 1.47, "HISS": 0.93, "r²SCAN": -0.13}, "distance_between_the_minima_u½Å": {"HSE06": 2.1, "DD-r²SCAN": 2.34, "HISS": 2.32, "r²SCAN": 1.0}, "longest_move_of_an_atom_Å": {"HSE06": 0.19, "DD-r²SCAN": 0.22, "HISS": 0.22, "r²SCAN": 0.06}, "part_of_each_relaxation_energy_from_ions_beyond_the_cell_eV": 0.39, "states": [{"charge": 2, "net_spin_μB": 2, "structure_in_HSE06": "One La lies 0.54 Å from a 6-fold site of Al, with 10 O at 2.14 to 2.97 Å. One Y lies 0.57 Å from a 6-fold site of Al, with 9 O at 2.03 to 2.83 Å. Those two atoms are 3.49 Å apart.", "relaxation_is_a_rough_one_from_an_extended_curve_in": "HSE06 and r²SCAN", "relaxation_energy_eV": {"HSE06": 1.32, "DD-r²SCAN": 1.45, "HISS": 1.4, "r²SCAN": 0.55}, "phonon_energy_meV": {"HSE06": 43, "DD-r²SCAN": 46, "HISS": 46, "r²SCAN": 37}, "Huang_Rhys_factor": {"HSE06": 25.0, "DD-r²SCAN": 27.0, "HISS": 26.0, "r²SCAN": 7.9}}, {"charge": 1, "net_spin_μB": 1, "structure_in_HSE06": "One La lies 0.55 Å from a 6-fold site of Al, with 10 O at 2.15 to 3.01 Å. One Y lies 0.56 Å from a 6-fold site of Al, with 10 O at 2.02 to 3.06 Å. Those two atoms are 3.47 Å apart.", "relaxation_energy_eV": {"HSE06": 1.53, "DD-r²SCAN": 1.94, "HISS": 1.93, "r²SCAN": 0.6}, "phonon_energy_meV": {"HSE06": 52, "DD-r²SCAN": 53, "HISS": 53, "r²SCAN": 42}, "Huang_Rhys_factor": {"HSE06": 25.0, "DD-r²SCAN": 33.0, "HISS": 33.0, "r²SCAN": 8.6}}], "electron_capture": {"reaction": "La_Al–Y_Al(+2) + e⁻ → La_Al–Y_Al(+1)", "centre": "attractive", "energy_released_eV": {"HSE06": 7.65, "DD-r²SCAN": 8.68, "HISS": 8.52, "r²SCAN": 7.28}, "barrier_rests_on_an_extended_curve_in": "HSE06, DD-r²SCAN, HISS and r²SCAN", "barrier_on_the_curves_eV": {"HSE06": "over 2.5", "DD-r²SCAN": "over 2.5", "HISS": "over 2.5", "r²SCAN": "over 2.5"}, "Marcus's_barrier_eV": {"HSE06": "over 2.5", "DD-r²SCAN": "over 2.5", "HISS": "over 2.5", "r²SCAN": "over 2.5"}, "emitted_light_eV": {"HSE06": 6.12, "DD-r²SCAN": 6.74, "HISS": 6.59, "r²SCAN": 6.67}, "its_width_at_0_K_eV": {"DD-r²SCAN": 0.78, "HISS": 0.77, "r²SCAN": 0.54}, "absorbed_light_that_frees_the_carrier_eV": {"DD-r²SCAN": 10.12}, "doubts_on_the_cross_section": "In HSE06 the capture releases over three times its relaxation energy, where one vibration gives far too little, and other routes usually take over. The coupling was taken at a minimum beyond the stretch over which the curves follow one orbital, so it may be another orbital's. An attractive centre often captures much faster through its hydrogen-like states.", "direct_multiphonon_cross_section_at_300_K_cm²": {"HSE06": "under 1e-24", "DD-r²SCAN": "under 1e-24", "HISS": "under 1e-24", "r²SCAN": "under 1e-24"}, "in_HSE06": {"coupling_eV_per_u½Å": 0.014, "coupling_taken_at": "La_Al–Y_Al(+2)", "Sommerfeld_factor_at_300_K": 20.0}}, "hole_capture": {"reaction": "La_Al–Y_Al(+1) + h⁺ → La_Al–Y_Al(+2)", "centre": "repulsive", "energy_released_eV": {"HSE06": 0.47, "DD-r²SCAN": 1.47, "HISS": 0.93, "r²SCAN": -0.13}, "barrier_rests_on_an_extended_curve_in": "HSE06, DD-r²SCAN and HISS", "barrier_on_the_curves_eV": {"DD-r²SCAN": 0.0, "HISS": 0.08}, "Marcus's_barrier_eV": {"HSE06": 0.16, "DD-r²SCAN": 0.01, "HISS": 0.08, "r²SCAN": 0.22}, "absorbed_light_that_frees_the_carrier_eV": {"HSE06": 2.0, "DD-r²SCAN": 3.41, "HISS": 2.85, "r²SCAN": 0.48}, "doubts_on_the_cross_section": "The coupling was taken at a minimum beyond the stretch over which the curves follow one orbital, so it may be another orbital's.", "direct_multiphonon_cross_section_at_300_K_cm²": {"HSE06": 3.7e-20, "DD-r²SCAN": 6.1e-18, "HISS": 5.9e-19, "r²SCAN": 3.4e-22}, "its_range_among_the_hybrids_in_decades": 2.2, "in_HSE06": {"coupling_eV_per_u½Å": 0.019, "coupling_taken_at": "La_Al–Y_Al(+2)", "Sommerfeld_factor_at_300_K": 0.0013, "coefficient_at_300_K_cm³_per_s": 2.9e-13, "cross_section_cm²": {"150 K": 1.7e-21, "450 K": 2.2e-19}, "its_activation_energy_near_300_K_eV": 0.12}}, "agreement_between_methods": {"the_level_lies": {"in the gap's lower half": "HSE06, DD-r²SCAN and HISS", "outside the gap": "r²SCAN"}, "the_lower_barrier_on_the_curves_is": {"the hole's": "HSE06, DD-r²SCAN, HISS and r²SCAN"}, "the_electron's_capture_is": {"inverted": "HSE06, DD-r²SCAN, HISS and r²SCAN"}, "the_hole's_capture_is": {"not inverted": "HSE06, HISS and r²SCAN", "inverted": "DD-r²SCAN"}, "range_of_λ_among_the_hybrids_as_percent_of_its_mean": 17}, "atoms_in_HSE06": {"orbital_that_takes_the_carrier": "By Löwdin's projections at x = 0.5 and one k-point, which can make like atoms differ, it has 40% on O12 (mostly p), 28% on O6 (mostly p) and 5% on La1 (mostly d), and 8% on the half of the atoms that is furthest from the defect.", "bonds_and_near_distances_that_change_most_Å_from_+2_to_+1": ["O12–Al1 2.279 → 1.994", "O6–O12 2.11 → 2.30", "O12–Al3 1.933 → 1.798", "Al1–O10 1.814 → 1.930", "O6–La1 2.244 → 2.147", "O13–Al2 1.883 → 1.980", "O11–La1 3.163 → 3.083"], "columns": "atom | place at x = 0, in Å from the defect's middle | move to x = 1, in Å | moments at x = 0 and 1, in μB | Bader charges likewise", "nearest_atoms": ["La1 | 0.02 -1.35 -1.10 | -0.08 0.02 0.01 | 0.07 0.04 | 2.14 2.12", "Y1 | -0.02 1.35 1.10 | -0.01 0.02 -0.01 | 0.00 0.00 | 2.20 2.20", "O1 | 0.89 3.14 1.39 | 0.01 0.01 0.00 | 0.00 0.00 | -1.64 -1.64", "O2 | -2.06 1.24 1.44 | 0.00 -0.01 0.01 | 0.00 0.00 | -1.65 -1.65", "O3 | 1.04 -0.42 1.25 | -0.01 0.04 0.04 | 0.01 0.00 | -1.63 -1.63", "O4 | -1.14 -3.12 -0.77 | -0.01 -0.03 0.00 | 0.01 0.00 | -1.62 -1.62", "O5 | -1.03 0.57 -0.76 | -0.03 0.04 0.00 | 0.37 0.38 | -1.28 -1.26", "O6 | 2.21 -1.67 -0.75 | -0.16 0.10 -0.04 | 0.29 0.01 | -1.41 -1.62", "O7 | 0.69 -0.06 -3.03 | -0.01 0.01 -0.01 | 0.00 0.00 | -1.66 -1.67", "O8 | -1.55 -1.44 -3.00 | -0.02 -0.01 -0.02 | 0.01 0.00 | -1.66 -1.67", "O9 | -0.78 2.68 -0.90 | 0.00 0.02 0.00 | 0.47 0.44 | -1.27 -1.30", "O10 | 0.65 -2.94 1.32 | 0.04 0.00 -0.03 | 0.00 0.00 | -1.72 -1.71", "O11 | -3.13 -1.52 -0.81 | 0.01 0.00 0.00 | 0.00 0.00 | -1.72 -1.72", "Al1 | 2.35 -2.86 0.68 | 0.12 0.03 -0.15 | 0.01 0.00 | 2.58 2.59", "O12 | 3.95 -2.84 -0.94 | -0.02 -0.06 0.12 | 0.54 0.00 | -1.23 -1.71", "Al2 | 4.80 -1.36 -1.72 | -0.04 -0.09 0.07 | 0.01 0.00 | 2.59 2.59", "Al3 | 4.78 -4.23 0.11 | 0.00 0.02 -0.06 | 0.01 0.00 | 2.59 2.59", "O13 | 5.47 -0.14 -2.98 | 0.00 -0.03 0.02 | 0.00 0.00 | -1.72 -1.72"]}, "curves_in_HSE06": {"columns": "x | Q in u½Å | the cell's energy in eV above its own minimum, of La_Al–Y_Al(+2) | of La_Al–Y_Al(+1). Brackets mark a point that the curve leaves out, as one charge's electrons are changing their state there or before it, and a dash one that wasn't obtained.", "points": ["-1.55 | -3.25 | 2.603 | –", "-1.15 | -2.41 | 1.404 | –", "-0.76 | -1.60 | 0.608 | –", "-0.39 | -0.82 | 0.156 | (1.544)", "0.00 | 0.00 | 0.000 | (1.136)", "0.25 | 0.52 | 0.059 | 0.724", "0.50 | 1.05 | 0.218 | 0.338", "0.75 | 1.57 | (0.425) | 0.087", "1.00 | 2.10 | (0.589) | 0.000", "1.32 | 2.76 | (0.806) | 0.153", "1.63 | 3.41 | (1.267) | 0.617", "1.93 | 4.04 | – | 1.420", "2.23 | 4.68 | – | 2.626"]}, "host_crystal": {"primitive_cell_Å": ["-4.7596 0.0000 0.0000", "2.3798 -4.1219 0.0000", "-2.3798 1.3740 4.3321"], "supercell_matrix": [[-2, -3, -1], [0, 2, -1], [3, 0, -1]], "nearest_image_Å": 12.7, "means_over_directions_in_r²SCAN": {"optical_permittivity": 3.1, "static_permittivity": 10.1, "mean_longitudinal_optical_phonon_meV": 108}, "masses_of_one_band_and_valley_in_HSE06": {"electron": {"density_of_states": 0.38, "harmonic_mean": 0.38}, "hole": {"density_of_states": 2.1, "harmonic_mean": 0.9}}}, "notes_on_the_results": {"notes_with_values_in_HSE06_unless_they_name_another_method": ["In HSE06, DD-r²SCAN and HISS the carrier changes its orbital on the defect between the minima. The curves keep to one orbital, so barriers beyond that change are less sure.", "In r²SCAN the level lies outside the gap, so one of the two charges would give up its carrier to a band."]}, "run_times": ["HSE06 relaxation and search for lower electronic states in our DFT code, 3 runs (190 atoms): 26 to 33 s each on one H100.", "HSE06 in our DFT code: both charges' relaxations, the points of both curves, and the searches for lower electronic states (190 atoms): 177 s on one H100.", "HSE06 relaxation of the perfect supercell, and band edges in the primitive cell, in our DFT code (190 atoms): 22 s on one H200.", "HSE06 electron–phonon couplings with the band edges in our DFT code (190 atoms): 156 s on one H100.", "DD-r²SCAN in our DFT code: both charges' relaxations, the points of both curves, and the searches for lower electronic states (190 atoms): 287 s on one H100.", "DD-r²SCAN relaxation of the perfect supercell, and band edges in the primitive cell, in our DFT code (190 atoms): 14 s on one H200.", "HISS in our DFT code: both charges' relaxations, the points of both curves, and the searches for lower electronic states (190 atoms): 342 s on one H100.", "HISS relaxation of the perfect supercell, and band edges in the primitive cell, in our DFT code (190 atoms): 28 s on one H200.", "r²SCAN in our DFT code: both charges' relaxations, the points of both curves, and the searches for lower electronic states (190 atoms): 765 s on 32 vCPUs (Intel Xeon 6975P-C).", "r²SCAN relaxation of the perfect supercell, and band edges in the primitive cell, in our DFT code (190 atoms): 12 s on 32 vCPUs (AMD EPYC)."]}